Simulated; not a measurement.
{"formula": "CH4EuNaO7P2", "space_group": "P2_1/c", "property": "effective masses", "method": {"name": "r²SCAN+rVV10 without spin–orbit coupling or phonons, as the bare bands' conductivity masses, averaged over each edge's carriers at 300 K", "program": "The DFT code and BoltzTraP2 26.3.1"}, "notes": ["A carrier's mass is the harmonic mean over directions.", "The distance to the next band is the least at one k-point, among the states within 0.1 eV of the edge.", "A density-of-states mass is that of one band with both spins which would hold as many carriers.", "Spin–orbit coupling on its heavy atoms can change the masses markedly.", "The moments are held in their order, which a real crystal may have lost at 300 K. Another order, even of nearly the same energy, can halve or double a heavy mass.", "Values are capped at 50 mₑ. A heavier mass is only rough, and the interpolation's noise can make it far too light.", "Coordinates of k are in the reciprocal axes of the conventional cell.", "The remaining notes are on the crystal's structure and ground state.", "r²SCAN puts Eu's filled 4f levels too high, which narrows the gap of a compound of divalent Eu or closes it, and its volume can be 5% too small. It also binds trivalent Eu too weakly, by about 0.6 eV for each Eu atom beyond its usual error, in our test against measurement.", "Beside the open 4f shell of trivalent Ce, Eu or Yb, the gap in r²SCAN+rVV10 usually opens at the 4f levels, and was 4 to 8 times too narrow in our tests on five oxides.", "r²SCAN+rVV10 can choose the wrong magnetic order, or give one to a crystal that really has none."], "caution": "Some of these results are doubtful; see the notes after them.", "structure": {"cell": {"a": 6.665, "b": 14.862, "c": 6.661, "beta": 90.67}, "sites": [["Na", "4e", 0.1909, 0.0311, 0.1328], ["Eu", "4e", 0.3248, 0.5971, 0.1035], ["H", "4e", 0.0019, 0.1907, 0.2552], ["H", "4e", 0.1319, 0.7109, 0.433], ["H", "4e", 0.1884, 0.2069, 0.8929], ["H", "4e", 0.32, 0.2462, 0.6813], ["C", "4e", 0.2947, 0.1876, 0.7766], ["P", "4e", 0.1772, 0.1001, 0.6308], ["P", "4e", 0.4662, 0.6599, 0.6066], ["O", "4e", 0.0046, 0.6408, 0.9726], ["O", "4e", 0.0626, 0.6626, 0.36], ["O", "4e", 0.1314, 0.0209, 0.7714], ["O", "4e", 0.3265, 0.0627, 0.4746], ["O", "4e", 0.3523, 0.5987, 0.7482], ["O", "4e", 0.3605, 0.7498, 0.0701], ["O", "4e", 0.4915, 0.1126, 0.0929]], "relaxed_in": "r²SCAN+rVV10", "starting_structure": "a measured one from the Crystallography Open Database"}, "values": {"electron_mass_mₑ": "over 50", "electron_masses_by_direction_mₑ": {"at 21° from [101]": "over 50", "along b": "over 50", "at 21° from [10−1]": "over 50"}, "electron_density_of_states_mass_mₑ": 16, "effective_density_of_conduction_states_at_300_K_per_cm3": 1.6e+21, "conduction_bottom_at": "Γ", "distance_to_the_next_conduction_band_of_its_spin_eV": 0.0, "distance_to_the_conduction_bottom_of_the_other_spin_eV": 3.88, "hole_mass_mₑ": 39, "hole_masses_by_direction_mₑ": {"at 10° from c": 31, "at 10° from the normal to the bc plane": 39, "along b": "over 50"}, "hole_density_of_states_mass_mₑ": 13, "effective_density_of_valence_states_at_300_K_per_cm3": 1.1e+21, "valence_top_at": "near k = (0.44, 0.06, 0.28)", "distance_to_the_next_valence_band_of_its_spin_eV": 0.0, "distance_to_the_valence_top_of_the_other_spin_eV": 0.11}, "ground_state": {"method": "r²SCAN+rVV10", "program": "dft", "energy_above_hull_meV_per_atom": 64, "magnetic_order": "ferromagnetic", "kind_of_order_is_decided_in_this_method": false}, "notes_on_the_results": {"notes": ["Electrons, whose edge lies at Γ: 75 mₑ at 21° from [101], 120 along b and 210 at 21° from [10−1], with a harmonic mean of 110. Their density-of-states mass, that of one band with both spins which would hold as many carriers as all their valleys do, is 15.7 mₑ. At the edge's own wavevector, the next band of its spin lies 0.02 eV higher. Among the states within 0.1 eV of the edge, that vertical distance falls to zero. The other spin's edge lies about 3.88 eV higher.", "Holes, whose edge lies at a point near k = (0.44, 0.06, 0.28): 31.4 mₑ at 10° from c, 38.6 at 10° from the normal to the bc plane and 51 along b, with a harmonic mean of 38.8. Their density-of-states mass, that of one band with both spins which would hold as many carriers as all their valleys do, is 12.8 mₑ. At the edge's own wavevector, the next band of its spin lies 0.03 eV lower. Among the states within 0.1 eV of the edge, that vertical distance falls to zero. The other spin's edge lies about 0.11 eV lower.", "HSE06 puts the valence top at Γ, so the holes' masses may differ from these.", "The gap of these bands, 0.65 eV, is well under HSE06's, 3.20, so their edges may be other states than the real ones, or have other shapes.", "The remaining notes are on the crystal's structure and ground state.", "Its Eu has a moment of about 6 μB, which marks it as trivalent, or nearly so. The real trivalent ion has no moment in its ground state, since its orbital moment, which is left out here, cancels its spin. r²SCAN+rVV10 also puts its one empty majority-spin 4f level at or just above the Fermi level, which closes any real gap or makes it far too narrow.", "The magnetic order is undecided, since the lowest states are too close to rank with confidence.", "The gap depends on the order: in r²SCAN+rVV10 and on the same k-points, another state, with opposed spins and no net moment, has a gap that is 0.05 eV wider."], "on_the_method": {"known_error": "We have no test on magnets or on bands as narrow as its electrons' and holes', whose masses depend strongly on the functional, and whose real carriers often hop as small polarons."}}, "run_times": {"this_property": ["r²SCAN+rVV10 single point with band energies, 7 runs (64 atoms, 64 k-points, spin-polarised): from 51 s (bands at 1 k-point) to 3.7 min (bands at 160 k-points) on 16 vCPUs (AMD EPYC), summing to 19 min.", "BoltzTraP2, band interpolation and Boltzmann transport (64 atoms, 25 bands, 155 irreducible k-points): 5 s on 4 vCPUs (AMD EPYC).", "Together these used 5.0 vCPU-hours."]}}